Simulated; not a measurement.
{"material": "amorphous SiO₂/largely crystalline HfO₂ with an oxide layer of 75% Sr and 25% Nb", "family": "dipole layers between amorphous silica and largely crystalline hafnia", "design": {"dopant": "Nb", "codopant": "Sr", "share": 75}, "added_cations_1e14_per_cm2": {"Nb": 1.81, "Sr": 5.44}, "method": "Learned potentials made this structure. NEP89 quenched the two films, and PET-MAD relaxed them, and then, with every mass set to 25 u, melted the middle of the stack at 5000 K, held it at 3200 K for 4.5 ps, cooled it to 1400 K in 9 ps and then to 100 K, and relaxed it. r²SCAN at 500 eV (PAW, Γ point, dipole correction) then relaxed it for up to 12 steps, towards 0.12 eV/Å. Atoms tagged 0 stayed where the potentials put them, and those tagged 2 moved as one body. The undoped stacks' and crystalline oxides' values were calculated beforehand in the DFT code, with the same PAW files. A threshold shift is the vacuum step of a blank, which is the same stack with a layer of HfO₂, less this stack's.", "check_against_measurements": "This method missed its check: for six elements, differences between mean shifts were 0.32 V off, where 0.25 was allowed and predicting no change gives 0.44. That supports a large change's direction, and not its size. The other quantities are unchecked. No measured shift was compared for Nb. Measured with Sr alone, in other stacks: the most negative of five caps of unknown dose (Kirsch et al., Applied Physics Letters, 2008), whose shifts were 0.25 to 0.6 V in size (Sivasubramani et al., VLSI Symposium 2007).", "limits": "There is no silicon channel, gate metal or fixed charge, and the layer was put at the interface by hand. The potentials have no explicit long-range electrostatics. PET-MAD's energies favour large dipoles more than r²SCAN's do, so it probably exaggerates differences between layers. The slab's free faces can set its gap. The melt's height is fixed by an assumed volume for each oxide, which the added thickness mostly repeats.", "note": "This is one small glass. Its step scatters from glass to glass by 0.6 to 1.2 V, depending on the layer, so only the mean of many is a prediction. A state's shares are as the DFT code divides it among the atoms, and another division would give other shares.", "zero_of_the_shifts": "The blank only adds HfO₂ to HfO₂, which should shift nothing, yet its vacuum step lies 0.26 ± 0.05 V from that of the stack with no layer, for an unknown cause. So the zero of these shifts is unsure by about that much, and those from the blank were mostly more negative than the measured ones.", "threshold_shift_of_all_cells_V": {"mean": -0.974, "standard_error": 0.083, "cells": 128, "mean_from_the_stack_with_no_layer": -0.709}, "r2SCAN": {"vacuum_step_hafnia_less_silica_eV": -0.965, "slab_gap_eV": 3.419, "highest_filled_state_shares": {"Si": 0.01, "O": 0.95, "Hf": 0.03, "Nb": 0.0, "Sr": 0.01}, "lowest_empty_state_shares": {"Si": 0.0, "O": 0.34, "Hf": 0.09, "Nb": 0.55, "Sr": 0.02}, "threshold_shift_V": -0.819, "largest_force_left_eV_per_angstrom": 0.075, "dopants": {"Nb": {"effective_coordination_number": 4.45, "oxygen_bond_angstrom": 1.906, "share_of_its_oxygens_on_Si": 0.3, "share_of_its_oxygens_on_Hf": 0.6}, "Sr": {"effective_coordination_number": 5.39, "oxygen_bond_angstrom": 2.562, "share_of_its_oxygens_on_Si": 0.59, "share_of_its_oxygens_on_Hf": 0.52}}, "Si_O_Si_bridges": 42, "oxygens_on_one_Si": 13, "O_O_bonds": 0}, "structure_from_the_learned_potentials": {"cell_angstrom": [10.5, 10.5, 30.0], "elements": "Si Si Si O O Si O Si O O O O O Si O Si O Si O O O Si O O Si O O O O O Si Si Si O Si Si O Si O O O O Si O Si O O O O O Si Si O O O Si Si O O O Si O O Si O O O O O O O O O O Hf O Hf Hf Hf O O Hf O O O O O O Hf Hf O Hf Hf O O Hf Hf O O Hf Hf Hf O O O Hf O Hf O Hf Hf O O O O O Hf O O Hf O O O O O O O O O O Hf O O O O O Hf O O Hf O O O Hf Nb Sr Sr Sr O O O Sr Sr O O O O O Sr O Nb O O", "tags": "0111111110000101010111011111001000110011111001111100000000010000100101112111222211211221122121221212212121112212111211221111212112112221212222211111111111111111111", "positions_angstrom": [[6.223, 4.49, 6.852], [5.85, 4.239, 9.907], [8.282, 2.727, 10.914], [2.135, 2.402, 11.431], [7.972, 7.586, 11.035], [1.152, 5.544, 11.014], [1.196, 4.679, 9.672], [8.749, 8.405, 12.458], [9.122, 6.963, 13.209], [4.187, 0.811, 6.201], [7.568, 8.087, 6.303], [6.368, 3.982, 8.379], [7.666, 4.291, 6.104], [10.242, 5.799, 13.467], [9.73, 7.758, 7.784], [3.703, 2.502, 11.333], [4.166, 2.169, 8.395], [9.575, 10.47, 15.077], [9.373, 4.705, 8.038], [8.696, 2.486, 12.427], [4.99, 10.24, 12.852], [6.052, 9.322, 12.125], [4.89, 8.663, 6.656], [7.19, 8.698, 13.135], [5.211, 4.175, 15.717], [6.024, 5.803, 10.324], [4.528, 2.702, 15.446], [6.932, 10.225, 11.103], [3.679, 10.112, 8.495], [10.27, 10.38, 7.511], [7.457, 0.106, 9.634], [9.988, 9.17, 8.525], [6.169, 7.696, 7.112], [6.127, 0.39, 8.676], [6.567, 7.348, 10.281], [2.334, 7.284, 12.888], [9.416, 6.224, 5.754], [9.2, 7.764, 6.249], [9.505, 3.554, 10.299], [2.546, 6.005, 11.77], [0.183, 4.938, 12.161], [9.947, 9.132, 11.427], [0.769, 8.454, 10.721], [8.571, 9.499, 9.202], [10.389, 3.931, 9.051], [5.434, 8.101, 11.225], [8.293, 1.462, 9.896], [6.857, 3.455, 10.892], [0.437, 6.908, 10.513], [4.153, 5.358, 15.479], [9.216, 4.729, 6.408], [3.746, 9.859, 6.874], [6.428, 7.874, 8.735], [5.076, 3.48, 6.246], [2.205, 9.547, 6.334], [0.645, 10.102, 6.178], [0.906, 2.618, 6.509], [0.977, 9.071, 9.145], [0.717, 1.18, 5.706], [4.38, 3.825, 10.504], [3.995, 2.358, 6.775], [5.842, 6.102, 6.813], [2.51, 2.918, 6.383], [4.596, 0.791, 9.158], [4.373, 1.13, 10.686], [0.59, 2.769, 8.129], [10.373, 3.712, 5.832], [1.919, 8.558, 11.878], [10.183, 8.895, 5.483], [9.438, 9.461, 13.761], [6.833, 1.562, 14.222], [1.092, 6.692, 13.823], [9.798, 4.71, 22.695], [0.8, 3.161, 20.661], [4.84, 4.854, 19.256], [1.472, 8.534, 19.716], [1.049, 0.575, 22.988], [6.298, 8.483, 24.085], [2.794, 3.236, 24.087], [6.298, 9.957, 22.695], [4.523, 3.315, 20.704], [7.724, 3.846, 17.859], [6.297, 1.984, 22.502], [1.155, 0.593, 20.872], [4.114, 8.604, 20.293], [4.546, 1.94, 24.46], [1.047, 1.945, 24.46], [4.489, 0.674, 20.836], [6.166, 1.837, 20.379], [9.797, 3.238, 24.087], [2.799, 9.96, 22.701], [8.369, 6.888, 18.812], [6.294, 3.235, 24.087], [6.282, 6.393, 19.16], [1.047, 7.193, 24.461], [9.8, 8.488, 24.089], [2.76, 10.137, 19.927], [2.798, 1.987, 22.502], [6.486, 8.6, 17.188], [4.547, 0.573, 22.987], [4.545, 5.821, 22.98], [7.732, 9.913, 17.955], [6.3, 7.233, 22.498], [10.183, 5.846, 18.692], [8.043, 1.94, 24.458], [0.762, 9.086, 17.593], [7.97, 5.696, 17.246], [9.866, 1.474, 20.168], [8.048, 7.19, 24.454], [1.046, 5.826, 22.984], [5.902, 7.769, 20.508], [1.043, 4.387, 24.513], [8.379, 5.855, 20.717], [6.521, 4.329, 14.716], [9.757, 1.498, 14.532], [4.546, 4.381, 24.508], [8.328, 3.021, 14.466], [9.615, 4.749, 14.516], [9.803, 1.989, 22.503], [2.798, 8.485, 24.087], [8.014, 1.02, 20.872], [4.497, 6.063, 20.915], [6.602, 3.618, 19.556], [2.827, 4.156, 19.128], [8.046, 4.382, 24.509], [9.275, 8.3, 17.704], [9.8, 9.96, 22.7], [7.515, 8.645, 19.766], [6.425, 0.899, 18.594], [6.296, 4.707, 22.695], [10.053, 4.806, 20.313], [9.725, 0.227, 18.686], [4.549, 7.188, 24.454], [2.796, 7.237, 22.5], [9.808, 7.239, 22.501], [5.589, 4.069, 17.34], [8.046, 5.822, 22.982], [1.193, 5.829, 20.917], [2.794, 4.709, 22.698], [8.047, 0.571, 22.987], [4.549, 9.63, 24.512], [8.046, 9.632, 24.513], [1.05, 9.635, 24.517], [2.668, 7.012, 20.201], [5.073, 1.236, 14.101], [3.993, 8.119, 16.245], [1.795, 5.373, 17.017], [7.971, 7.652, 15.512], [4.488, 0.047, 15.381], [1.575, 7.608, 16.729], [4.39, 2.633, 12.81], [0.32, 1.169, 12.315], [4.315, 1.26, 17.334], [8.178, 2.72, 16.403], [2.72, 9.895, 17.945], [3.527, 6.43, 18.5], [9.221, 3.206, 19.209], [8.286, 10.231, 16.029], [4.814, 5.416, 12.928], [3.656, 7.484, 13.705], [2.666, 2.786, 20.455], [0.406, 10.076, 15.912], [2.719, 1.59, 19.095]]}, "structure_after_r2SCAN": {"cell_angstrom": [10.5, 10.5, 30.0], "elements": "Si Si Si O O Si O Si O O O O O Si O Si O Si O O O Si O O Si O O O O O Si Si Si O Si Si O Si O O O O Si O Si O O O O O Si Si O O O Si Si O O O Si O O Si O O O O O O O O O O Hf O Hf Hf Hf O O Hf O O O O O O Hf Hf O Hf Hf O O Hf Hf O O Hf Hf Hf O O O Hf O Hf O Hf Hf O O O O O Hf O O Hf O O O O O O O O O O Hf O O O O O Hf O O Hf O O O Hf Nb Sr Sr Sr O O O Sr Sr O O O O O Sr O Nb O O", "tags": "0111111110000101010111011111001000110011111001111100000000010000100101112111222211211221122121221212212121112212111211221111212112112221212222211111111111111111111", "positions_angstrom": [[6.223, 4.49, 6.852], [5.897, 4.234, 9.921], [8.322, 2.695, 10.901], [2.202, 2.428, 11.438], [8.034, 7.544, 11.007], [1.246, 5.504, 10.967], [1.234, 4.662, 9.611], [8.83, 8.303, 12.453], [9.166, 6.819, 13.148], [4.187, 0.811, 6.201], [7.568, 8.087, 6.303], [6.368, 3.982, 8.379], [7.666, 4.291, 6.104], [10.339, 5.705, 13.412], [9.73, 7.758, 7.784], [3.771, 2.485, 11.367], [4.166, 2.169, 8.395], [9.852, 10.316, 15.057], [9.373, 4.705, 8.038], [8.763, 2.381, 12.393], [5.071, 10.212, 12.853], [6.146, 9.316, 12.121], [4.89, 8.663, 6.656], [7.3, 8.684, 13.11], [5.528, 4.094, 15.76], [6.063, 5.794, 10.33], [4.776, 2.651, 15.516], [6.983, 10.26, 11.103], [3.679, 10.112, 8.495], [10.27, 10.38, 7.511], [7.466, 0.12, 9.618], [9.988, 9.17, 8.525], [6.169, 7.696, 7.112], [6.127, 0.39, 8.676], [6.614, 7.333, 10.274], [2.424, 7.231, 12.84], [9.416, 6.224, 5.754], [9.2, 7.764, 6.249], [9.533, 3.556, 10.311], [2.641, 5.97, 11.705], [0.311, 4.857, 12.113], [9.999, 9.077, 11.43], [0.821, 8.417, 10.71], [8.571, 9.499, 9.202], [10.389, 3.931, 9.051], [5.51, 8.113, 11.216], [8.306, 1.481, 9.827], [6.91, 3.452, 10.906], [0.507, 6.87, 10.498], [4.497, 5.308, 15.541], [9.216, 4.729, 6.408], [3.746, 9.859, 6.874], [6.428, 7.874, 8.735], [5.076, 3.48, 6.246], [2.205, 9.547, 6.334], [0.645, 10.102, 6.178], [0.906, 2.618, 6.509], [0.977, 9.071, 9.145], [0.717, 1.18, 5.706], [4.445, 3.804, 10.542], [3.995, 2.358, 6.775], [5.842, 6.102, 6.813], [2.51, 2.918, 6.383], [4.596, 0.791, 9.158], [4.404, 1.115, 10.691], [0.59, 2.769, 8.129], [10.373, 3.712, 5.832], [2.001, 8.519, 11.842], [10.183, 8.895, 5.483], [9.592, 9.238, 13.818], [6.984, 1.448, 14.247], [1.158, 6.65, 13.748], [10.267, 4.622, 22.724], [1.279, 3.037, 20.649], [5.283, 4.758, 19.286], [1.914, 8.435, 19.735], [1.518, 0.488, 23.016], [6.766, 8.396, 24.113], [3.262, 3.149, 24.116], [6.766, 9.87, 22.724], [4.983, 3.235, 20.743], [8.155, 3.724, 17.877], [6.766, 1.897, 22.531], [1.631, 0.498, 20.89], [4.573, 8.529, 20.307], [5.014, 1.853, 24.489], [1.516, 1.858, 24.489], [4.914, 0.626, 20.852], [6.623, 1.762, 20.427], [10.266, 3.151, 24.116], [3.268, 9.872, 22.73], [8.829, 6.754, 18.86], [6.763, 3.148, 24.115], [6.735, 6.294, 19.181], [1.516, 7.106, 24.489], [10.269, 8.4, 24.118], [3.194, 10.024, 19.909], [3.267, 1.9, 22.53], [6.809, 8.57, 17.266], [5.016, 0.486, 23.015], [5.014, 5.734, 23.009], [8.14, 9.797, 18.027], [6.769, 7.146, 22.527], [10.632, 5.717, 18.741], [8.512, 1.853, 24.487], [1.142, 9.01, 17.568], [8.425, 5.57, 17.282], [10.326, 1.363, 20.184], [8.517, 7.103, 24.482], [1.516, 5.739, 23.013], [6.349, 7.664, 20.529], [1.512, 4.3, 24.542], [8.838, 5.731, 20.756], [6.783, 4.205, 14.697], [9.96, 1.33, 14.447], [5.015, 4.294, 24.537], [8.515, 2.887, 14.451], [9.763, 4.62, 14.449], [10.272, 1.902, 22.532], [3.267, 8.398, 24.116], [8.482, 0.925, 20.901], [4.957, 5.983, 20.94], [7.042, 3.52, 19.571], [3.305, 4.015, 19.136], [8.514, 4.295, 24.538], [9.667, 8.186, 17.721], [10.269, 9.872, 22.729], [7.979, 8.525, 19.808], [6.905, 0.827, 18.654], [6.765, 4.62, 22.724], [10.514, 4.677, 20.361], [10.192, 0.118, 18.7], [5.018, 7.101, 24.482], [3.265, 7.149, 22.529], [10.277, 7.152, 22.53], [6.006, 3.992, 17.352], [8.515, 5.734, 23.011], [1.655, 5.718, 20.941], [3.263, 4.622, 22.727], [8.516, 0.484, 23.016], [5.018, 9.543, 24.54], [8.515, 9.544, 24.541], [1.518, 9.548, 24.546], [3.114, 6.929, 20.25], [5.212, 1.184, 14.122], [4.295, 8.033, 16.256], [2.213, 5.24, 17.111], [8.276, 7.573, 15.571], [4.666, -0.021, 15.384], [1.935, 7.489, 16.764], [4.454, 2.586, 12.85], [0.416, 1.12, 12.218], [4.833, 1.122, 17.379], [8.503, 2.598, 16.392], [3.108, 9.785, 17.923], [3.945, 6.328, 18.549], [9.659, 3.09, 19.228], [8.622, 10.129, 16.09], [4.91, 5.302, 12.969], [3.746, 7.374, 13.671], [3.152, 2.636, 20.47], [0.719, 9.934, 15.847], [3.186, 1.471, 19.073]]}, "run_times": ["melt and quench of 2 cells with the learned potential PET-MAD, 64 runs (163 atoms): 3,030 to 8,620 s each on 4 vCPUs (AMD EPYC, Intel Xeon).", "r²SCAN relaxation, 128 runs (163 atoms): 146 to 1,236 s each on 16 vCPUs (AMD EPYC, Intel Xeon).", "HSE06 single point, 4 runs (163 atoms): 432 to 804 s each on 16 vCPUs (AMD EPYC)."]}